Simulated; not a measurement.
{"formula": "Be2CoF6", "space_group": "C2/c", "property": "effective masses", "method": {"name": "r²SCAN+U without spin–orbit coupling or phonons, as the bare bands' conductivity masses, averaged over each edge's carriers at 300 K", "program": "The DFT code and BoltzTraP2 26.3.1"}, "notes": ["A carrier's mass is the harmonic mean over directions.", "The distance to the next band is the least at one k-point, among the states within 0.1 eV of the edge.", "The moments are held in their order, which a real crystal may have lost at 300 K. Another order, even of nearly the same energy, can halve or double a heavy mass.", "Values are capped at 50 mₑ. A heavier mass is only rough, and the interpolation's noise can make it far too light.", "These masses can depend strongly on the U, and with the same U two codes differed by a quarter in one of our tests. Real carriers in such a crystal may hop as small polarons, which are left out.", "Coordinates of k are in the reciprocal axes of the conventional cell.", "The remaining notes are on the crystal's structure and ground state.", "In our tests on five chlorides and bromides, the gap in r²SCAN with a U was up to 1.5 eV too narrow. We have tested no fluoride, whose gap may be several eV too narrow.", "r²SCAN+U can choose the wrong magnetic order, or give one to a crystal that really has none."], "caution": "Some of these results are doubtful; see the notes after them.", "values": {"electron_mass_mₑ": "over 50", "electron_masses_by_direction_mₑ": {"at 7° from c": "over 50", "at 7° from the normal to the bc plane": "over 50", "along b": "over 50"}, "electron_density_of_states_mass_mₑ": 49, "effective_density_of_conduction_states_at_300_K_per_cm3": 8.5e+21, "conduction_bottom_at": "zone-boundary point k = (1, 0, −0.5)", "distance_to_the_next_conduction_band_of_its_spin_eV": 0.84, "hole_mass_mₑ": "over 50", "hole_masses_by_direction_mₑ": {"at 2° from a": "over 50", "along b": "over 50", "at 2° from the normal to the ab plane": "over 50"}, "hole_density_of_states_mass_mₑ": 41, "effective_density_of_valence_states_at_300_K_per_cm3": 6.5e+21, "valence_top_at": "zone-boundary point k = (1, 0, 0)", "distance_to_the_next_valence_band_of_its_spin_eV": 0.1}, "structure": {"cell": {"a": 9.554, "b": 8.722, "c": 5.154, "beta": 109.78}, "sites": [["Be", "8f", 0.1966, 0.0809, 0.2337], ["Co", "4e", 0, 0.3884, 0.25], ["F", "8f", 0.1267, 0.4336, 0.6509], ["F", "8f", 0.1422, 0.0098, 0.4596], ["F", "8f", 0.1476, 0.2475, 0.189]], "relaxed_in": "r²SCAN+U (U = 2.3 eV on Co)", "starting_structure": "a calculated one from the Alexandria database"}, "ground_state": {"method": "r²SCAN+U", "program": "dft", "energy_above_hull_meV_per_atom": 26, "magnetic_order": "antiferromagnetic", "kind_of_order_is_decided_in_this_method": false}, "notes_on_the_results": {"notes": ["Electrons, whose edge lies at the zone-boundary point k = (1, 0, −0.5): 1400 mₑ at 7° from c, 4900 at 7° from the normal to the bc plane and 5100 along b, with a harmonic mean of 2700. Their density-of-states mass, with all bands and valleys, is 48.6 mₑ. At the edge's own wavevector, the next band of its spin lies 0.88 eV higher. Among the states within 0.1 eV of the edge, that vertical distance falls to about 0.84 eV.", "The valence band comes within 0.02 eV of its top at the zone-boundary point k = (1, 0, −0.5) too.", "Holes, whose edge lies at the zone-boundary point k = (1, 0, 0): 380 mₑ at 2° from a, 450 along b and 3300 at 2° from the normal to the ab plane, with a harmonic mean of 580. Their band comes within 0.02 eV of that edge at the zone-boundary point k = (1, 0, −0.5), where the gap counts as direct. Their density-of-states mass, with all bands and valleys, is 40.7 mₑ. At the edge's own wavevector, the next band of its spin lies 0.13 eV lower. Among the states within 0.1 eV of the edge, that vertical distance falls to about 0.10 eV.", "The remaining notes are on the crystal's structure and ground state.", "The magnetic order is undecided, since the lowest states are too close to rank with confidence.", "The gap depends on the order: in r²SCAN+U and on the same k-points, another state, with a net moment of 3.0 μB per formula unit, has a gap that is 0.06 eV narrower."], "on_the_method": {"known_error": "We have no test on magnets or on bands as narrow as its electrons' and holes', whose masses depend strongly on the functional and the U, and whose real carriers often hop as small polarons."}}, "run_times": {"this_property": ["r²SCAN+U single point with band energies, 4 runs (18 atoms, 196 k-points, spin-polarised): from 22 s (bands at 84 k-points) to 97 s (bands at 320 k-points) on 16 vCPUs (Intel Xeon), summing to 4.0 min.", "BoltzTraP2, band interpolation and Boltzmann transport (18 atoms, 6 bands, 84 irreducible k-points): 3 s on 4 vCPUs (AMD EPYC).", "Together these used 63 vCPU-minutes."]}}